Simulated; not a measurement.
{"formula": "U2RuC2", "space_group": "I4/mmm", "property": "orbital make-up of the electronic states", "method": {"name": "r²SCAN, with Löwdin's projections of the states", "program": "our DFT code", "known_error": "In our tests on 61 crystals, our DFT code and VASP agreed within 0.05 eV on a centre and 1 point on a share nine times in ten, but another choice of orbitals often changes a share by 10 to 60% of itself, and typically moves a centre by 0.1 eV, or by 0.3 for an early metal's d and 0.7 for a metal's p."}, "notes": ["Our DFT code projects the states on free atoms' orbitals, made orthogonal by Löwdin's method, and our own script averages over energy, so counts and shares are approximate.", "A shell's centre is the mean energy of the middle 80% of its filled states, over all its element's atoms, and its marks are the means around their 10% and 90% points. Its count includes its share of the bonds, so a formally empty shell has one too.", "Energies are from the Fermi level, and states are counted down to −12 eV, or −17 for U 6d and C 2p. A shell may have gaps between its marks, so its centre is a mean and needn't be a level. Weight in a distant band can pull a mark far out, and the centre too.", "In reality the 5f states of U are much changed by spin–orbit coupling and by correlation, which are left out, so their figures are only a rough guide.", "Densities of states are of both spins, and are converged to about 5%, except beside narrow peaks and in dips. Those at the Fermi level are averaged over about 0.1 eV, so beside a steep edge they take in its tail.", "The rest of the states lies in shells that aren't named, such as most elements' outer s, or in no orbital, as between the atoms. Most metals' empty p shells aren't projected on, so their neighbours' counts and shares take in part of that weight.", "The d shell of U is wide enough to take in part of the neighbours' states, so its weight in the filled states and at the Fermi level can be too high.", "The remaining notes are on the crystal's structure and ground state.", "A partly filled 5f shell has several states in r²SCAN, and a calculation can end in one that is up to 0.1 eV per atom above the lowest, with another gap and another ranking of the magnetic orders. In our tests, r²SCAN's volumes for metals with moments on uranium ran from 4% too small to 7% too large. In our tests against measurement, r²SCAN bound uranium's carbides too weakly, by 0.05 to 0.3 eV per atom, and most where they have least carbon.", "DFT can miss strong correlation in the 5f bands of uranium, so the real states at the Fermi level may be quite different.", "r²SCAN can give a metal moments that are too large, or that the real one lacks, and can choose the wrong order."], "caution": "The crystal's structure or ground state is in some doubt; see the notes after the results.", "values": {"filled_shells": {"U 6d": {"electrons_per_atom": 2.7, "centre_eV": null, "lower_mark_eV": null, "upper_mark_eV": -1.0}, "U 5f": {"electrons_per_atom": 2.6, "centre_eV": -1.28, "lower_mark_eV": -3.6, "upper_mark_eV": -0.2}, "Ru 4d": {"electrons_per_atom": 7.1, "centre_eV": -2.41, "lower_mark_eV": -4.3, "upper_mark_eV": -1.0}, "C 2p": {"electrons_per_atom": 2.8, "centre_eV": -2.89, "lower_mark_eV": -4.7, "upper_mark_eV": -1.2}}, "states_at_the_fermi_level_per_eV_per_atom": 0.43, "mean_states_per_eV_per_atom_in_ranges_from_the_fermi_level": {"−1.5 to 0 eV": 0.97, "−0.3 to 0 eV": 0.82, "0 to 0.3 eV": 0.82, "0 to 1.5 eV": 2.29}, "shares_at_the_fermi_level_percent": {"U 5f": 63, "U 6d": 16, "Ru 4d": 11, "C 2p": 4, "the rest": 6}, "states_at_the_fermi_level_per_eV_per_atom_of_its_element": {"U 6d": 0.17, "U 5f": 0.68, "Ru 4d": 0.25, "C 2p": 0.042}}, "structure": {"cell": {"a": 3.429, "c": 12.67}, "sites": [["U", "4e", 0, 0, 0.3551], ["Ru", "2a", 0, 0, 0], ["C", "4e", 0, 0, 0.1713]], "relaxed_in": "r²SCAN", "starting_structure": "a calculated one from the Materials Project"}, "ground_state": {"method": "r²SCAN", "program": "our DFT code", "energy_above_hull_meV_per_atom": 0, "magnetic_order": "antiferromagnetic"}, "notes_on_the_results": {"notes": ["Part of U 6d lies far down, among the s bands, which pull its lower mark down to −9.7 eV, and can pull its centre too, which comes out at −3.59 eV, so neither is given as a value.", "Within 1.5 eV of the Fermi level the density of states, per eV and atom and averaged over about 0.1 eV, is highest (4.80) at +1.45 eV. Within 1.5 eV of the Fermi level it is lowest (0.43) at the Fermi level.", "The remaining notes are on the crystal's structure and ground state.", "The ground state's moments on uranium are the spins alone, without the orbital moments that spin–orbit coupling brings. The real moments on uranium, and their order, may be quite different, and in many such metals they vanish."]}, "run_times": {"this_property": ["Our DFT code, r²SCAN single point with density of states (10 atoms, 300 k-points, 2,166-point k-mesh for the density of states, spin-polarised): 45 s on 16 vCPUs (AMD EPYC)."]}}